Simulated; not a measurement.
{"formula": "Cs2PdSb2", "space_group": "Cmcm", "property": "Seebeck coefficient against doping and temperature", "of": {"carriers": "holes"}, "method": {"name": "Boltzmann equation at a constant relaxation time, on HSE06's bands with spin–orbit coupling, as our own script fitted them to its levels and r²SCAN's", "program": "The DFT code and BoltzTraP2 26.3.1", "known_error": "In our tests on 16 doped crystals with gaps under 1 eV in r²SCAN, it missed 66 measured coefficients by 20 μV/K in the median, and nine in ten by under 70."}, "notes": ["BoltzTraP2 interpolated the bands from 411 k-points that symmetry leaves distinct, and misses further points near the edges by about 4 meV.", "In an intermetallic compound of a transition metal, HSE06 can make the gap far too wide.", "Each mass is that of one parabolic band with as many holes and the same conductivity or Seebeck coefficient. Those are of the holes alone, and count the undoped crystal's own among them.", "The values without an axis are for grains of all orientations side by side.", "While one sign of carrier conducts, the coefficient depends on how the relaxation time changes with energy, and not on its length. The second set of values has scattering in proportion to the density of states, which in doped crystals missed measurements by more, nearly always falling short, and sometimes had the wrong sign.", "The highest power factor is sought among the dopings of 10¹⁷ to 10²¹ per cm³ that give the coefficient the carriers' own sign, and leave the Fermi level within 0.5 eV of the gap.", "Doping only moves the Fermi level in the static crystal's bands, which is crude at 10²¹ per cm³. Phonon drag and polarons are left out, and whether the crystal can be so doped or so heated isn't calculated.", "The remaining notes are on the crystal's structure and ground state.", "Without spin–orbit coupling, a narrow gap in r²SCAN+rVV10 of a compound of Sb, Te, Hg or Tl can be too wide as well as too narrow."], "caution": "Some of these results are doubtful; see the notes after them.", "structure": {"cell": {"a": 7.532, "b": 15.06, "c": 6.772}, "sites": [["Cs", "4c", 0, 0.1988, 0.25], ["Cs", "4c", 0, 0.6036, 0.25], ["Pd", "4a", 0, 0, 0], ["Sb", "8g", 0.1851, 0.8992, 0.25]], "relaxed_in": "r²SCAN+rVV10", "starting_structure": "a calculated one from the Materials Project"}, "values": {"net_doping_per_cm3": [1e+18, 1e+19, 1e+20, 1e+21], "seebeck_coefficient_microvolt_per_K": {"300 K": [642, 444, 258, 103], "600 K": [735, 536, 340, 147], "900 K": [635, 569, 372, 175]}, "seebeck_coefficient_with_scattering_by_density_of_states_microvolt_per_K": {"300 K": [558, 362, 183, 86], "600 K": [682, 484, 291, 119], "900 K": [505, 530, 336, 145]}, "seebeck_coefficient_by_axis_microvolt_per_K": {"a": {"300 K": [618, 421, 233, 75], "600 K": [699, 501, 304, 110], "900 K": [466, 532, 337, 140]}, "b": {"300 K": [716, 517, 320, 121], "600 K": [766, 567, 368, 161], "900 K": [740, 584, 386, 181]}, "c": {"300 K": [631, 434, 251, 113], "600 K": [744, 546, 350, 163], "900 K": [693, 584, 387, 191]}}, "conductivity_over_relaxation_time_1e18_per_ohm_m_s": {"300 K": [0.019, 0.19, 1.9, 18], "600 K": [0.018, 0.18, 1.8, 17], "900 K": [0.018, 0.16, 1.6, 15]}, "conductivity_over_relaxation_time_by_axis_1e18_per_ohm_m_s": {"a": {"300 K": [0.026, 0.25, 2.4, 18], "600 K": [0.018, 0.18, 1.8, 14], "900 K": [0.017, 0.14, 1.4, 11]}, "b": {"300 K": [0.011, 0.11, 1.2, 17], "600 K": [0.015, 0.15, 1.6, 17], "900 K": [0.016, 0.15, 1.5, 15]}, "c": {"300 K": [0.021, 0.21, 2.0, 19], "600 K": [0.02, 0.2, 1.9, 19], "900 K": [0.02, 0.19, 1.9, 18]}}, "undoped_seebeck_coefficient_microvolt_per_K": {"600 K": -342, "900 K": -247}, "undoped_seebeck_coefficient_with_scattering_by_density_of_states_microvolt_per_K": {"600 K": -639, "900 K": -447}, "undoped_seebeck_coefficient_by_axis_microvolt_per_K": {"a": {"600 K": -658, "900 K": -531}, "b": {"600 K": 265, "900 K": 291}, "c": {"600 K": -120, "900 K": -57}}, "undoped_conductivity_over_relaxation_time_1e18_per_ohm_m_s": {"600 K": 0.00011, "900 K": 0.0099}, "undoped_conductivity_over_relaxation_time_by_axis_1e18_per_ohm_m_s": {"a": {"600 K": 0.00017, "900 K": 0.016}, "b": {"600 K": 5.5e-05, "900 K": 0.0051}, "c": {"600 K": 9.4e-05, "900 K": 0.0089}}, "undoped_carriers_of_each_sign_per_cm3": {"600 K": 2100000000000000.0, "900 K": 2.1e+17}, "fermi_level_below_the_valence_band_top_eV": {"300 K": [-0.13, -0.07, 0.0, 0.1], "600 K": [-0.31, -0.19, -0.07, 0.08], "900 K": [-0.52, -0.34, -0.16, 0.05]}, "conductivity_mass_in_electron_masses": {"300 K": [1.4, 1.5, 1.5, 1.6], "600 K": [1.6, 1.6, 1.6, 1.7], "900 K": [1.8, 1.8, 1.8, 1.9]}, "seebeck_mass_in_electron_masses": {"300 K": [3.2, 3.2, 3.4, 3.7], "600 K": [3.2, 3.2, 3.2, 3.0], "900 K": [2.8, 2.8, 2.8, 2.6]}, "highest_power_factor_over_relaxation_time_1e10_W_per_m_K2_s": {"300 K": 20, "600 K": 38, "900 K": 46}, "doping_at_that_power_factor_per_cm3": {"300 K": 7e+20, "600 K": 8e+20, "900 K": 9e+20}, "seebeck_coefficient_at_that_power_factor_microvolt_per_K": {"300 K": 129, "600 K": 170, "900 K": 185}, "gap_of_these_bands_eV": 1.23}, "ground_state": {"method": "r²SCAN+rVV10", "program": "dft", "energy_above_hull_meV_per_atom": 0, "magnetic_order": "none"}, "notes_on_the_results": {"notes": ["The bands are r²SCAN's, corrected by a fit to HSE06's own levels at 50 k-points. Near the edges the fit misses a point that is left out of it by about 16 meV, on average.", "The bands have a gap of 1.23 eV, against a gap of 0.95 eV in r²SCAN with spin–orbit coupling.", "Within 0.3 eV of their top, the valence bands have maxima at a point near k = (0, 0, 0.42) (2 valleys). Here k is in the reciprocal axes of the conventional cell. Near the valence band's top the fit misses one of HSE06's own levels by 54 meV, so a valley there may be only the fit's, and the holes' masses and coefficients may be well off. Valleys with a barrier of under 15 meV between them count as one.", "The undoped crystal's own electrons and holes change the coefficient by 10 μV/K or more up to 10¹⁸ per cm³ at 900 K, and the second set's often at heavier doping and lower temperature too. Those values hang on the gap, and on giving electrons and holes the same relaxation time.", "The undoped values hang on the gap, and the coefficient above all on the assumption that electrons and holes have the same relaxation time. At 600 K they hold only for a perfect crystal, since a real one's defects can outnumber so few carriers. At 600 K the coefficient can be tens of μV/K off, since the sums count no state over 18 kT from the Fermi level. At 300 K the gap is too wide for the sums to give them."]}, "run_times": {"this_property": ["r²SCAN single point, 2 runs (10 atoms): 10 s (36 k-points) and 14 s (96 k-points) on 4 vCPUs (AMD EPYC).", "r²SCAN single point with band energies, 3 runs (10 atoms, 36 k-points): from 14 s (bands at 34 k-points) to 28 s (bands at 45 k-points) on 4 vCPUs (AMD EPYC), summing to 66 s.", "r²SCAN+SOC single point with band energies, 10 runs (10 atoms, 36 k-points): from 11 s (bands at 8 k-points) to 43 s (bands at 79 k-points) on 16 vCPUs (AMD EPYC), summing to 5.1 min.", "Gaussian-process model of a hybrid's correction to the bands, 4 runs: 2 to 3 s each on 4 vCPUs, summing to 11 s.", "HSE06+SOC single point with band energies, 6 runs (10 atoms, 3×3×3 k-mesh, light settings): from 59 s (bands at 6 k-points) to 91 s (bands at 9 k-points) on 32 vCPUs (AMD EPYC), summing to 8.1 min.", "BoltzTraP2, band interpolation and Boltzmann transport (10 atoms, 9 bands, 411 irreducible k-points): 9 s on 4 vCPUs (AMD EPYC).", "BoltzTraP2, band interpolation and search for valleys (10 atoms, 9 bands, 411 irreducible k-points): 6 s on 4 vCPUs (Intel Xeon).", "Together these used 5.8 vCPU-hours."]}}